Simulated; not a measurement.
{"formula": "CuInCr4S8", "space_group": "F-43m", "property": "core-level binding energy in X-ray photoemission", "of": {"line": "Cu 2p3/2"}, "method": {"name": "HSE06 without the valence electrons' spin–orbit coupling, with a core electron taken out of one atom in a supercell of 56 atoms, and the valence electrons relaxed (ΔSCF)", "program": "dft", "known_error": "In our tests without moments, this calculation in HSE06 put 15 measured lines of elements past Ti too low by 0.4 to 2.8 eV, so only differences between one element's crystals should be set against measurements."}, "notes": ["The spins were started in the crystal's antiferromagnetic order.", "Counted from the valence band's top, an energy tells as much of that top as of the atom's charge, and a spectrum that is counted from the Fermi level would lie higher.", "The energies are the calculation's own, with no measured line to set their scale. In the supercell, the DFT code's search for a lower state of the electrons was off. Satellites, vibrations and surfaces are left out.", "The remaining notes are on the crystal's structure and ground state.", "r²SCAN can choose the wrong magnetic order, or give one to a crystal that really has none."], "caution": "The crystal's structure or ground state is in some doubt; see the notes after the results.", "values": {"binding_energy_from_the_valence_band_top_eV": 928.99, "counted_from": "the valence band's top"}, "structure": {"cell": {"a": 10.073}, "sites": [["Cu", "4a", 0, 0, 0], ["In", "4c", 0.25, 0.25, 0.25], ["Cr", "16e", 0.6304, 0.6304, 0.6304], ["S", "16e", 0.3897, 0.3897, 0.3897], ["S", "16e", 0.8676, 0.8676, 0.8676]], "relaxed_in": "r²SCAN", "starting_structure": "a calculated one from the Materials Cloud three-dimensional crystals database, as copied in the data set Massive Atomic Diversity"}, "ground_state": {"method": "r²SCAN", "program": "dft", "energy_above_hull_meV_per_atom": 0, "magnetic_order": "antiferromagnetic"}, "notes_on_the_results": {"notes": ["The same calculation in plain r²SCAN gives 934.87 eV. Part of that difference is the core's own, and alike in all of the element's crystals.", "The hole leaves the supercell charged. The DFT code adds 0.19 eV for its periodic images, with the electrons' permittivity of 10.5 to 10.8 that it gives in PBEsol+U.", "The remaining notes are on the crystal's structure and ground state.", "In its magnetic order, a distortion strains the crystal by up to 0.3% and shifts atoms by up to 0.01 Å, which is averaged out in the structure that is given.", "Without a U, the gap in r²SCAN of a compound with moments on an open d shell can be several times too narrow."]}, "run_times": {"this_property": ["HSE06 single point (28 atoms, 18 k-points, spin-polarised): 45 s on 16 vCPUs (AMD EPYC).", "PBEsol+U DFPT permittivity and Born charges with their ground state (28 atoms, 64 k-points, further k-points of its own for the field's response, spin-polarised): 78 s on 16 vCPUs (AMD EPYC).", "pydefect, image-charge correction: 2 s on 4 vCPUs (Intel Xeon).", "HSE06 ΔSCF core-level binding energy from a ground state and a core-hole run (56 atoms, 9 k-points, spin-polarised): 11 min on 32 vCPUs (AMD EPYC).", "r²SCAN single point (28 atoms, 18 k-points, spin-polarised): 23 s on 4 vCPUs (AMD EPYC).", "r²SCAN ΔSCF core-level binding energy from a ground state and a core-hole run (56 atoms, 9 k-points, spin-polarised): 3.7 min on 16 vCPUs (Intel Xeon).", "Together these used 7.6 vCPU-hours."]}}